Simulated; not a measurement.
{"step": "Hhfac* → hfac* + H*", "abbreviations": {"Hhfac": "hexafluoroacetylacetone (enol), C5H2O2F6", "hfac": "hexafluoroacetylacetonate, C5HO2F6"}, "face": "η₂-CuAl(001)", "about": "Part of a network of reactions for the thermal atomic layer deposition of CuAl on itself. The slab was cut from the crystal at rev-vdW-DF2's lattice (a = 12.064, b = 4.085, c = 6.914 Å), and is 11.3 Å thick, with its lowest 70% of atoms held and Al and Cu outermost. That cell is monoclinic, with β = 124.9°. In rev-vdW-DF2 it had the lowest surface energy of 43 endings of 6 low-index faces that aren't polar, each in its smallest cell, at chemical potentials midway between those of the film's equilibria with its two neighbouring solids. In rev-vdW-DF2's tests of this slab with Cl, CO and an adatom, a finer k-mesh than the energies' moved an energy of adsorption by up to 0.02 eV (1.6%), a wider cell (where the site was the same) by 0.01 eV (1.1%), and more held layers by 0.05 eV (3.6%), where the percentages are of those energies' mean size. The film is taken to be this form of the crystal, though it may grow in another, or be amorphous.", "method": "Plane-wave PAW DFT in our DFT code. rev-vdW-DF2 made the structures and vibrations, from starts that learned potentials proposed, and r²SCAN+rVV10, optB88-vdW and RPBE are single points on those structures. optB88-vdW is close kin to rev-vdW-DF2, so their agreement shows little, and RPBE has no dispersion, so it binds large fragments too weakly. A star marks what is adsorbed. Each fragment is alone in its cell on a clean face, where a film that grows is crowded and rough. Energies are electronic, with no zero-point energy unless they say so. The slab is Al72Cu66, with its lowest 96 atoms held, in a cell of 1.48 nm² by 30 Å, with a dipole correction. Its k-mesh is 2×2 shifted for structures and 3×3 shifted for energies, which are extrapolated from a Gaussian smearing of 0.2 eV. Each energy had a search for lower electronic states. rev-vdW-DF2's also tested for a magnet, and the other methods have spin only where it found one. Wavenumbers are with the slab held still, so by the reduced mass the stretch of a bond to one of its atoms is too low, by up to about half where that atom is much the lighter. Reactants and products are each at their lowest found, and apart, from runs that aren't among those timed here. Free molecules and solids were relaxed in rev-vdW-DF2 too, in cells and meshes of their own, and each method has one cutoff for them and the slab. Atoms count as bonded within 1.22 times the sum of their covalent radii plus 0.1 Å, and hollows of different stacking aren't told apart.", "search": "The learned potential PET-MAD began 18 scans and 40 guesses with the bonds half made, and refined the lowest, which it also tried at 24 other places. Another learned potential climbed from 32 copies of the lowest tops. DFT tried 3 of the lowest paths, and a lower one may exist. Moves between sites and conformers are taken to be faster than the step. One calculator jumped between all these structures, which is the likely cause of any warning on its trajectory's energy.", "known_errors": ["Against 15 barriers of small molecules on Ru, Rh, Ir and NiAl, derived from measurements (three are those of functionals that match molecular beams, one of them RPBE), the mean absolute error was 0.41 eV (46% of the mean size) in rev-vdW-DF2, 0.50 (55%) in r²SCAN+rVV10, 0.35 (39%) in optB88-vdW and 0.16 (18%) in RPBE. On average rev-vdW-DF2 put the 7 from the gas 0.56 eV (77%) too low, the 5 splittings on the surface 0.29 eV (31%) too low and the 3 recombinations 0.28 eV (22%) too high. In rev-vdW-DF2, 29 differences between them of over 0.2 eV (0.87 on average) were 58% off, and 86% had the right sign. So rev-vdW-DF2 missed our pass mark (0.2 eV and 25%, with differences under 50% off and 85% right in sign). RPBE met it. Trends between faces are barely tested. No measured case had a halogen, a precursor or a large ligand, or was on Mo or a silicide.", "A random 162 steps were searched again on PET-MAD alone, about three times as hard and from another seed. In rev-vdW-DF2 its top was over 0.1 eV lower (about 14% of a typical barrier) in 24, and that much higher in 11. Only 10 of the lower ones were converged saddles that lead to the products, and those were at most 0.5 eV lower.", "As a test of the program alone, VASP made r²SCAN+rVV10 single points on the same structures for 1099 steps of smaller fragments without spin. Its barriers differed from our DFT code's by a mean 0.004 eV (0.6% of their mean size), and by at most 0.03."], "outcome": "The top is a saddle that was converged on DFT's forces, with a negative curvature along its mode. DFT relaxations from its two sides gave the structures before and after it. Those could stop at 0.05 eV/Å, so either may be a shelf and no true minimum.", "top_above_the_reactants_eV": {"rev-vdW-DF2": 0.68, "r²SCAN+rVV10": 0.78, "optB88-vdW": 0.64, "RPBE": 0.88, "range": "0.24 eV, 32% of their mean size (0.14 eV without RPBE)"}, "top_above_the_free_molecule_eV": {"rev-vdW-DF2": -2.28, "r²SCAN+rVV10": -2.44, "optB88-vdW": -2.57, "RPBE": -0.61, "range": "1.96 eV, 99% of their mean size (0.29 eV without RPBE)", "signs": "agree"}, "reaction_energy_eV": {"rev-vdW-DF2": -0.3, "r²SCAN+rVV10": -0.17, "optB88-vdW": -0.48, "RPBE": -0.3, "range": "0.31 eV, 99% of their mean size (0.31 eV without RPBE)", "signs": "agree"}, "rates": {"about": "By transition-state theory, at kT/h over the highest in free energy of the top and the two sides, with no tunnelling, diffusion or count of equivalent paths. Where two fragments meet, a constant is per site, and is to be multiplied by both coverages. The adsorbate's atoms vibrate harmonically on a rigid slab, with imaginary modes and those under 50 cm⁻¹ raised to that, which understates the entropy of what is loosely bound.", "°C": [200, 300, 400], "forward": {"rev-vdW-DF2_zero_point_change_to_the_top_eV": -0.2, "rev-vdW-DF2_prefactor_over_the_top_at_300_°C_per_s": "6.6e+12", "log10_rate_constant_per_s": {"rev-vdW-DF2": [7.7, 8.7, 9.4], "r²SCAN+rVV10": [6.5, 7.7, 8.5], "optB88-vdW": [8.1, 9.0, 9.6], "RPBE": [5.6, 6.9, 7.9], "range": [2.5, 2.1, 1.7], "range_without_RPBE": [1.6, 1.3, 1.1]}}, "backward": {"rev-vdW-DF2_zero_point_change_to_the_top_eV": -0.06, "rev-vdW-DF2_prefactor_over_the_top_at_300_°C_per_s": "3.4e+12", "log10_rate_constant_per_s": {"rev-vdW-DF2": [2.7, 4.4, 5.6], "r²SCAN+rVV10": [3.0, 4.7, 5.8], "optB88-vdW": [1.2, 3.2, 4.6], "RPBE": [0.6, 2.7, 4.2], "range": [2.4, 2.0, 1.6], "range_without_RPBE": [1.8, 1.5, 1.2]}}, "from_the_gas": {"about": "Of an ideal gas that is trapped at every collision, and then either leaves or takes this step, on 15 sites a nm².", "collisions_per_site_and_s_at_10_Pa": [5600.0, 5100.0, 4700.0], "log10_chance_per_collision": {"rev-vdW-DF2": [0.0, 0.0, 0.0], "r²SCAN+rVV10": [0.0, 0.0, 0.0], "optB88-vdW": [0.0, 0.0, 0.0], "RPBE": [0.0, -0.1, -0.5], "range": [0.0, 0.1, 0.5], "range_without_RPBE": [0.0, 0.0, 0.0]}}}, "in_rev-vdW-DF2": {"apart": {"Hhfac*": "O to 1 Al (×2); C to 1 Al", "H*": "H to 1 Al", "hfac*": "O to 1 Al (×2); C to 1 Al"}, "along_the_path": {"before": {"eV_against_the_top_on_the_structures_mesh": -0.23, "parting_O6–H7_Å": 1.02, "bonded": "O to 2 Al; C to 1 Al; O to 1 Al"}, "top": {"eV_against_the_top_on_the_structures_mesh": 0.0, "parting_O6–H7_Å": 1.35, "bonded": "O to 2 Al; C to 1 Al; O to 1 Al; H to 1 Cu"}, "after": {"eV_against_the_top_on_the_structures_mesh": -0.4, "parting_O6–H7_Å": 2.21, "bonded": "O to 2 Al; C to 1 Al; O to 1 Al; H to 1 Al and 2 Cu"}}, "at_the_top": {"bonds_to_the_slab_Å": {"O1–Al(s)": [1.94, 1.97], "C5–Al(s)": [2.14], "O6–Al(s)": [1.85], "H7–Cu(s)": [1.79]}, "own_bonds_Å": {"O1–C2": 1.38, "C2–C3": 1.34, "C3–C5": 1.48, "C5–O6": 1.46, "C5–C8": 1.52, "C8–F9": 1.35, "C8–F10": 1.35, "C8–F11": 1.39, "C2–C12": 1.51, "C12–F13": 1.35, "C12–F14": 1.37, "C12–F15": 1.36}, "bader_charge_e": -2.36, "bader_charges_e": {"O1": -1.43, "C2": 0.48, "C3": -0.0, "C5": -0.03, "O6": -1.2, "C8": 1.68, "F9": -0.62, "F10": -0.64, "F11": -0.67, "C12": 1.73, "F13": -0.63, "F14": -0.64, "F15": -0.62}, "work_function_eV": {"clean": 4.1, "with_it": 4.54}, "d_band_centre_of_the_bonded_atoms_when_clean_eV": -3.42, "largest_move_of_a_slab_atom_Å": 1.01, "wavenumbers_cm-1": "1052i 32 43 52 60 71 88 137 154 172 202 238 275 293 307 351 378 398 466 486 492 510 559 584 612 631 646 683 717 779 826 857 935 966 984 1027 1048 1089 1098 1129 1185 1264 1304 1641 3104", "structure_Å": "O1 0.00 0.00 1.61; C2 -0.46 -0.83 2.62; C3 -0.10 -2.11 2.79; H4 -0.57 -2.65 3.61; C5 0.95 -2.82 2.02; O6 2.01 -1.88 1.66; H7 2.81 -2.46 0.74; C8 1.57 -3.87 2.93; F9 2.12 -3.37 4.06; F10 0.66 -4.79 3.29; F11 2.61 -4.56 2.31; C12 -1.37 -0.11 3.59; F13 -1.93 -0.95 4.49; F14 -2.38 0.54 2.95; F15 -0.69 0.84 4.28; Al(s) -1.19 0.19 0.06; Al(s) 1.62 -0.41 0.63; Al(s) 0.13 -3.59 0.20; Cu(s) 4.38 -2.27 -0.11"}}, "notes": ["Whatever has over nine atoms other than H is in a wider cell than the rest. Each energy is taken against its own cell's clean slab.", "No barrier was sought between the gas and its adsorbed state."], "notes_on_the_results": {"doubts": ["The top moves an atom of the slab by 1.01 Å, so it doesn't simply lie on the face as that was cut."]}, "run_times": ["a search for a fragment's poses with the learned potential PET-MAD (153 atoms): 1,837 s on 16 vCPUs (AMD EPYC).", "a search for a step's saddles with the learned potential PET-MAD (153 atoms): 2,014 s on 16 vCPUs (AMD EPYC).", "rev-vdW-DF2 search for a saddle and its ends in our DFT code, with the learned potential PET-MAD choosing the steps, 2 runs (153 atoms): 3,206 to 6,002 s each on 16 vCPUs (AMD EPYC, Intel Xeon).", "rev-vdW-DF2 relaxation of a slab in our DFT code (138 atoms): 83 s on 16 vCPUs (AMD EPYC).", "rev-vdW-DF2 single point on a slab in our DFT code, with a search for lower electronic states, 3 runs (138 to 153 atoms): 58 to 892 s each on 16 vCPUs (AMD EPYC, Intel Xeon).", "r²SCAN+rVV10 single point on a slab in our DFT code, with a search for lower electronic states, 2 runs (138 to 153 atoms): 311 to 407 s each on 16 vCPUs (AMD EPYC).", "optB88-vdW single point on a slab in our DFT code, with a search for lower electronic states, 2 runs (138 to 153 atoms): 117 to 238 s each on 16 vCPUs (AMD EPYC, Intel Xeon).", "RPBE single point on a slab in our DFT code, with a search for lower electronic states, 2 runs (138 to 153 atoms): 128 to 166 s each on 16 vCPUs (AMD EPYC, Intel Xeon).", "searches for saddles and their ends with a learned potential, and not DFT (153 atoms): 21 s on one shared H100.", "rev-vdW-DF2 force constants of an adsorbate by finite differences in our DFT code, 3 runs (153 atoms): 1,016 to 1,285 s each on 16 vCPUs (AMD EPYC)."]}